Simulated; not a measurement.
{"formula": "CaBiVO5", "space_group": "P2_1/c", "property": "electric field gradients and quadrupole couplings", "method": {"name": "r²SCAN", "program": "dft", "known_error": "In our tests on 74 crystals, 83 quadrupole couplings of various elements lay typically 10% from the measured ones, and within 25% four times in five, though small ones can be far off."}, "notes": ["The gradients are for atoms at rest. Vzz is the tensor's principal value of largest size. A coupling is the size of eQVzz/h, for the isotope's tabulated quadrupole moment Q (Stone, IAEA, INDC(NDS)-0833, 2021, and for Bi arXiv:2503.19488). A site's number counts its element's sites in the structure's order. The gradients are calculated with harder PAW data than usual, which can change the gradients at elements other than Bi by about a tenth.", "Spin–orbit coupling is left out, which can move the gradients at and beside Bi. In our tests it moved some heavy elements' by next to nothing, and Bi's in Bi₂Se₃ by over half.", "The remaining notes are on the crystal's structure and ground state.", "With spin–orbit coupling a gap in r²SCAN is usually too narrow, so it needn't be nearer the real one than the gap without."], "caution": "Some of these results are doubtful; see the notes after them.", "values": {"sites": {"Ca": {"Vzz_1e21_V_per_m2": -2.26, "asymmetry": 0.44, "isotope": "43Ca", "quadrupole_coupling_size_MHz": 2.23, "highest_NQR_line_MHz": 0.467}, "Bi": {"Vzz_1e21_V_per_m2": -67.0, "asymmetry": 0.37, "Vzz_axis": "at 14° to its shortest bond (to O)", "isotope": "209Bi", "quadrupole_coupling_size_MHz": 683, "highest_NQR_line_MHz": 113}, "V": {"Vzz_1e21_V_per_m2": 1.88, "asymmetry": 0.86, "isotope": "51V", "quadrupole_coupling_size_MHz": 2.36, "highest_NQR_line_MHz": 0.467}, "O1": {"Vzz_1e21_V_per_m2": 1.42, "asymmetry": 0.93, "isotope": "17O", "quadrupole_coupling_size_MHz": 0.881, "highest_NQR_line_MHz": 0.236}, "O2": {"Vzz_1e21_V_per_m2": 4.43, "asymmetry": 0.5, "isotope": "17O", "quadrupole_coupling_size_MHz": 2.74, "highest_NQR_line_MHz": 0.787}, "O3": {"Vzz_1e21_V_per_m2": 6.24, "asymmetry": 0.58, "isotope": "17O", "quadrupole_coupling_size_MHz": 3.86, "highest_NQR_line_MHz": 1.1}, "O4": {"Vzz_1e21_V_per_m2": 2.58, "asymmetry": 0.97, "isotope": "17O", "quadrupole_coupling_size_MHz": 1.6, "highest_NQR_line_MHz": 0.424}, "O5": {"Vzz_1e21_V_per_m2": -1.1, "asymmetry": 0.49, "isotope": "17O", "quadrupole_coupling_size_MHz": 0.683, "highest_NQR_line_MHz": 0.196}}}, "structure": {"cell": {"a": 5.708, "b": 11.815, "c": 8.127, "beta": 109.83}, "sites": [["Ca", "4e", 0.0469, 0.0898, 0.1883], ["Bi", "4e", 0.4597, 0.0917, 0.8295], ["V", "4e", 0.3296, 0.6449, 0.0231], ["O", "4e", 0.1863, 0.7267, 0.5012], ["O", "4e", 0.2548, 0.5595, 0.1745], ["O", "4e", 0.2738, 0.0232, 0.0139], ["O", "4e", 0.2574, 0.5759, 0.8257], ["O", "4e", 0.3657, 0.1764, 0.405]], "relaxed_in": "r²SCAN", "starting_structure": "a calculated one from the Alexandria database"}, "ground_state": {"method": "r²SCAN", "program": "dft", "energy_above_hull_meV_per_atom": 28, "magnetic_order": "none"}, "notes_on_the_results": {"notes": ["By Löwdin's projections, Bi's p orbital along the axis of Vzz holds 0.66 electrons, and the two across it 0.49 each on average. These counts move charge from anions to cations, so they compare only between sites with like neighbours, and to about 0.03 electron. In our tests an imbalance of under 0.2 electron followed the gradient poorly.", "Where the asymmetry is near 1, Vzz's sign and axis say little.", "The remaining notes are on the crystal's structure and ground state.", "The crystal lies 28 meV per atom above another structure of this formula, a measured one (COD 2002619) in space group Pbca.", "The ground state's band edges weren't searched for again with spin–orbit coupling, so its gap with that may be too wide.", "Without spin–orbit coupling, a wide gap in r²SCAN of an oxide of Bi is typically within about 10% of the measured edge of absorption."]}, "run_times": {"this_property": ["r²SCAN single point with electric field gradients (32 atoms, 90 k-points, 800 eV cutoff): 51 s on 16 vCPUs (AMD EPYC).", "r²SCAN single point (32 atoms, 90 k-points): 30 s on 16 vCPUs (AMD EPYC).", "Together these used 22 vCPU-minutes."]}}